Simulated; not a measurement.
{"formula": "Ba6Bi2NS", "space_group": "Fm-3m", "property": "Bader charges", "method": {"name": "r²SCAN+rVV10, with Bader's analysis of the density", "program": "our DFT code", "known_error": "In our tests on over 100 crystals, our DFT code's and VASP's mean charges of an element differed by 0.01 e in the median, and by about 0.3 e at most, in perchlorates, where our DFT code's match a calculation with all the electrons."}, "notes": ["A Bader charge is not an oxidation state: in a salt it's usually smaller, and in an alloy it also counts how the atoms share the space.", "Our own script averages the atoms' charges, and gives any maximum of the density on a bond between two like atoms of a non-metal or metalloid to those atoms.", "Electrons between the atoms, as in an electride, count as an atom's unless the density has a maximum there.", "The values leave out spin–orbit coupling."], "values": {"mean_charges_e": {"Ba": 1.21, "Bi": -1.94, "N": -1.9, "S": -1.51}, "mean_basin_volumes_Å3": {"Ba": 31.1, "Bi": 68.0, "N": 18.7, "S": 31.1}}, "structure": {"cell": {"a": 11.422}, "sites": [["Ba", "24e", 0.2361, 0, 0], ["Bi", "8c", 0.25, 0.25, 0.25], ["N", "4a", 0, 0, 0], ["S", "4b", 0.5, 0.5, 0.5]], "relaxed_in": "r²SCAN+rVV10", "starting_structure": "a calculated one from the Alexandria database"}, "ground_state": {"method": "r²SCAN+rVV10", "program": "our DFT code", "energy_above_hull_meV_per_atom": 102, "magnetic_order": "none"}, "run_times": {"this_property": ["Our DFT code, r²SCAN+rVV10 single point with Bader charges (10 atoms, 6×6×6 k-mesh): 37 s on 4 vCPUs (Intel Xeon)."]}}